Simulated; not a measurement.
{"formula": "CrAuAl2", "space_group": "P4/mmm", "property": "electric field gradients and quadrupole couplings", "method": {"name": "r²SCAN", "program": "dft", "known_error": "These runs use the DFT code's usual PAW data, as the ground state did."}, "notes": ["The gradients are for atoms at rest. Vzz is the tensor's principal value of largest size. A coupling is the size of eQVzz/h, for the isotope's tabulated quadrupole moment Q (Stone, IAEA, INDC(NDS)-0833, 2021).", "Spin–orbit coupling is left out, which can move the gradients at and beside Au. In our tests it moved some heavy elements' by next to nothing, and Bi's in Bi₂Se₃ by over half.", "The remaining notes are on the crystal's structure and ground state.", "r²SCAN puts the magnetic metals Cr, Fe and Co too low in energy beside many of their compounds, so one that has been made can seem unstable, most of all where that element is among its competing phases.", "r²SCAN can give a metal moments that are too large, or that the real one lacks, and can choose the wrong order."], "caution": "Some of these results are doubtful; see the notes after them.", "values": {"sites": {"Cr": {"Vzz_1e21_V_per_m2": -0.71, "asymmetry": 0.71, "isotope": "53Cr", "quadrupole_coupling_size_MHz": 2.56, "highest_NQR_line_MHz": 1.38}, "Au": {"Vzz_1e21_V_per_m2": 16.2, "asymmetry": 0.11, "Vzz_axis": "along c", "isotope": "197Au", "quadrupole_coupling_size_MHz": 215, "highest_NQR_line_MHz": 108}, "Al": {"Vzz_1e21_V_per_m2": 1.51, "asymmetry": 0.23, "isotope": "27Al", "quadrupole_coupling_size_MHz": 5.37, "highest_NQR_line_MHz": 1.59}}}, "structure": {"cell": {"a": 3.984, "c": 3.79}, "sites": [["Cr", "1a", 0, 0, 0], ["Au", "1c", 0.5, 0.5, 0], ["Al", "2e", 0, 0.5, 0.5]], "relaxed_in": "r²SCAN", "starting_structure": "a calculated one from the Alexandria database"}, "ground_state": {"method": "r²SCAN", "program": "dft", "energy_above_hull_meV_per_atom": 76, "magnetic_order": "antiferromagnetic"}, "notes_on_the_results": {"notes": ["By Löwdin's projections in the DFT code, Au's d orbitals hold 9.52 electrons, and dxy + dx²−y² − (dxz + dyz)/2 − dz² is −0.01, with z along the axis of Vzz. These counts move charge from anions to cations, so they compare only between sites with like neighbours, and to about 0.03 electron. A positive imbalance makes Vzz more positive, but uneven p orbitals, which aren't counted, often outweigh it.", "The gradient at Au is less sure than the known error says. Those of linear gold(I) were 11 to 38% too small, and those of square-planar gold(III) up to 1.9 mm/s off, most of all where the measured one is near zero.", "At Cr and Al, a coarser mesh of k-points may change the gradient by up to a quarter, or by 0.04 × 10²¹ V/m² where it is small.", "The gradients are those of the magnetic state, whose order, uneven filling of the orbitals or slight distortion can give a site a gradient or an asymmetry that the structure's symmetry forbids. Where it makes a site's atoms differ, the largest is given. Vzz runs from +10.3 to +16.2 at Au and from +1.36 to +1.51 at Al. An NQR line leaves out the hyperfine field of that order, which would split it."]}, "run_times": {"this_property": ["r²SCAN single point with electric field gradients (16 atoms, 780 k-points, spin-polarised): 86 s on 16 vCPUs (Intel Xeon).", "r²SCAN single point with electric field gradients on a coarser k-mesh as a check (16 atoms, 392 k-points, spin-polarised): 5.2 min on 4 vCPUs (Intel Xeon).", "r²SCAN single point (16 atoms, 864 k-points, spin-polarised): 66 s on 16 vCPUs (Intel Xeon).", "Together these used 61 vCPU-minutes."]}}